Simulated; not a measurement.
{"formula": "KCe(SO4)2", "space_group": "P-1", "property": "magnetic ground state among collinear orders", "method": {"name": "r²SCAN+U (U = 1 eV on Ce)", "program": "dft", "known_error": "On oxides and halides of Ce and uranium we have tested it on only two measured magnets, which are too few to give its error."}, "notes": ["The moments are spins alone, and a site's is that within a sphere whose radius is about 0.4 of its atom's shortest bond.", "This is the lowest state found from 17 collinear starts.", "The electrons with a U may settle in several states, and this is the lowest that a search found in this cell. The moment on Ce is the spin alone, without the orbital moment, which opposes the spin and is usually larger.", "In our tests on UO₂, CeO₂ and CeF₃, the gap in r²SCAN+U was about 1 to 3 eV too narrow (against the measured gaps in Chen and Kaltsoyannis, J. Phys. Chem. C 126, 11426, 2022; Lukens et al., Chemical Science, 2023; and Itoh et al., Journal of Luminescence, 2009)."], "caution": "Some of these results are doubtful; see the notes after them.", "structure": {"cell": {"a": 5.462, "b": 7.002, "c": 8.429, "alpha": 86.26, "beta": 88.5, "gamma": 88.48}, "sites": [["K", "2i", 0.2533, 0.1524, 0.3166], ["Ce", "2i", 0.182, 0.3184, 0.8001], ["S", "2i", 0.2598, 0.6735, 0.432], ["S", "2i", 0.2765, 0.8052, 0.9544], ["O", "2i", 0.0396, 0.8045, 0.4251], ["O", "2i", 0.1118, 0.6468, 0.9194], ["O", "2i", 0.1715, 0.8866, 0.0992], ["O", "2i", 0.2276, 0.5377, 0.3066], ["O", "2i", 0.2737, 0.5773, 0.5916], ["O", "2i", 0.2865, 0.9503, 0.8205], ["O", "2i", 0.4732, 0.2751, 0.0169], ["O", "2i", 0.4832, 0.7853, 0.3967]], "relaxed_in": "r²SCAN+U (U = 1 eV on Ce)", "starting_structure": "a calculated one from the Materials Project"}, "values": {"magnetic_order": "ferromagnetic", "kind_of_order_is_decided_in_this_method": false, "net_moment_μB_per_formula_unit": 1.0, "magnetisation_T": 0.073, "site_moments_μB": {"Ce": 0.96}}, "ground_state": {"method": "r²SCAN+U", "program": "dft", "energy_above_hull_meV_per_atom": 0}, "notes_on_the_results": {"notes": ["The lowest orders that were compared lie within 1 meV per magnetic atom of each other, so in this method the crystal would order only below about 10 K, if at all, unless other pairs of spins couple more strongly.", "The magnetic order is undecided, since the lowest states are too close to rank with confidence. One of them has opposed spins and no net moment, and the values are for another."]}}